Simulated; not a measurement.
{"formula": "CaBi2O4", "space_group": "Cm", "property": "effective masses", "method": {"name": "r²SCAN without spin–orbit coupling or phonons, as the bare bands' conductivity masses, averaged over each edge's carriers at 300 K", "program": "The DFT code and BoltzTraP2 26.3.1"}, "notes": ["A carrier's mass is the harmonic mean over directions.", "The distance to the next band is the least at one k-point, among the states within 0.1 eV of the edge.", "Spin–orbit coupling on its heavy atoms can change the masses markedly.", "Values are capped at 50 mₑ. A heavier mass is only rough, and the interpolation's noise can make it far too light.", "Coordinates of k are in the reciprocal axes of the conventional cell.", "The remaining notes are on the crystal's structure and ground state.", "With spin–orbit coupling a gap in r²SCAN is usually too narrow, so it needn't be nearer the real one than the gap without."], "caution": "Some of these results are doubtful; see the notes after them.", "values": {"electron_mass_mₑ": 3.8, "electron_masses_by_direction_mₑ": {"along b": 2.3, "normal to the bc plane": 3.3, "along c": 18}, "electron_density_of_states_mass_mₑ": 3.6, "effective_density_of_conduction_states_at_300_K_per_cm3": 1.7e+20, "conduction_bottom_at": "Γ", "distance_to_the_next_conduction_band_eV": 0.14, "hole_mass_mₑ": 3.0, "hole_masses_by_direction_mₑ": {"along b": 1.0, "at 14° from [10−1]": "over 50", "at 21° from the normal to the bc plane": "over 50"}, "hole_density_of_states_mass_mₑ": 6.1, "effective_density_of_valence_states_at_300_K_per_cm3": 3.8e+20, "valence_top_at": "near k = (0, 0.5, 0.5)", "distance_to_the_next_valence_band_eV": 0.25}, "structure": {"cell": {"a": 12.288, "b": 6.74, "c": 17.427, "beta": 92.83}, "sites": [["Ca", "2a", 0, 0, 0], ["Ca", "2a", -0.0127, 0, 0.3707], ["Ca", "2a", 0.1755, 0, 0.8436], ["Ca", "2a", 0.3401, 0, 0.6737], ["Ca", "2a", 0.5052, 0, 0.5144], ["Ca", "2a", 0.8277, 0, 0.1608], ["Bi", "2a", 0.2984, 0, 0.2966], ["Bi", "2a", 0.3244, 0, 0.0483], ["Bi", "2a", 0.6772, 0, 0.9612], ["Bi", "2a", 0.6387, 0, 0.3462], ["Bi", "2a", 0.676, 0, 0.7183], ["Bi", "2a", 1.0113, 0, 0.6356], ["Bi", "4b", 0.0723, 0.2524, 0.1691], ["Bi", "4b", 0.2569, 0.2536, 0.5084], ["Bi", "4b", 0.4246, 0.243, 0.8371], ["O", "2a", 0.0007, 0, 0.2377], ["O", "2a", -0.002, 0, 0.7685], ["O", "2a", 0.1198, 0, 0.1031], ["O", "2a", 0.1915, 0, 0.5788], ["O", "2a", 0.3348, 0, 0.9257], ["O", "2a", 0.335, 0, 0.455], ["O", "2a", 0.5041, 0, 0.7419], ["O", "2a", 0.4627, 0, 0.2767], ["O", "2a", 0.6593, 0, 0.5942], ["O", "2a", 0.6619, 0, 0.0835], ["O", "2a", 0.8113, 0, 0.4064], ["O", "2a", 0.8673, 0, 0.9017], ["O", "4b", 0.0872, 0.2392, 0.9225], ["O", "4b", 0.0871, 0.2736, 0.4233], ["O", "4b", 0.2468, 0.2408, 0.2239], ["O", "4b", 0.2672, 0.2182, 0.7621], ["O", "4b", 0.4154, 0.256, 0.5888], ["O", "4b", 0.4202, 0.2586, 0.0796]], "relaxed_in": "r²SCAN", "starting_structure": "a calculated one from the Materials Project"}, "ground_state": {"method": "r²SCAN", "program": "dft", "energy_above_hull_meV_per_atom": 112, "magnetic_order": "none"}, "notes_on_the_results": {"notes": ["Holes, whose edge lies at a point near k = (0, 0.5, 0.5): 1.01 mₑ along b, 380 at 14° from [10−1] and 430 at 21° from the normal to the bc plane, with a harmonic mean of 3.02. Their density-of-states mass, with all bands and valleys, is 6.10 mₑ. At the edge's own wavevector, the next band lies 0.39 eV lower. Among the states within 0.1 eV of the edge, that vertical distance falls to about 0.25 eV.", "With spin–orbit coupling the conduction bottom is at a point near k = (0.33, 0, 0), so the electrons' masses may differ from these.", "The remaining notes are on the crystal's structure and ground state.", "The crystal's relaxation moved far from the starting structure.", "The crystal lies 112 meV per atom above another structure of this formula, one from the Materials Project in space group C2/c.", "The ground state's band edges weren't searched for again with spin–orbit coupling, so its gap with that may be too wide.", "Without spin–orbit coupling, a wide gap in r²SCAN of an oxide of Bi is typically within about 10% of the measured edge of absorption."], "on_the_method": {"known_error": "We have no test on bands as narrow as its electrons' and holes', whose masses depend strongly on the functional, and whose real carriers often hop as small polarons."}}, "run_times": {"this_property": ["r²SCAN single point with band energies, 6 runs (42 atoms, 16 k-points): from 7 s (bands at 1 k-point) to 5.5 min (bands at 320 k-points) on 16 vCPUs, summing to 17 min.", "BoltzTraP2, band interpolation and Boltzmann transport (42 atoms, 7 bands, 343 irreducible k-points): 4 s on 4 vCPUs (AMD EPYC).", "Together these used 4.6 vCPU-hours."]}}